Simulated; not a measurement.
{"formula": "MgCd3Te4", "space_group": "P-43m", "property": "large polarons", "method": {"name": "r²SCAN+rVV10, by Fröhlich's model and Feynman's solution of it, from the band masses, the Born charges and the vibrations at Γ, with the response to a field in r²SCAN", "program": "dft", "known_error": "In our tests on six simple semiconductors and halides, the electrons' coupling lay within 20% of the value that follows from measurements in five (listed by Devreese, arXiv:cond-mat/0004497) and was half of it in CuCl (whose measured phonon we took from memory), and holes, edges of d or f bands and compounds of Pb, Bi or Po weren't tested."}, "notes": ["Spin–orbit coupling is left out. Where the edge is made of the p, d or f levels of Te, it can change a mass severalfold, and the other values change with the mass.", "Masses are in electron masses, at the polar phonons' energy from each band edge, and α is the Fröhlich coupling. The model leaves out short-range forces, which can trap a carrier whatever its α.", "The remaining notes are on the crystal's structure and ground state.", "The gap in r²SCAN+rVV10 is typically 20 to 30% too narrow, by our tests.", "With spin–orbit coupling a gap in r²SCAN+rVV10 is usually too narrow, so it needn't be nearer the real one than the gap without."], "values": {"electron_frohlich_coupling": 0.392, "electron_polaron_binding_meV": 8.6, "electron_polaron_mass_m_e": 0.13, "hole_frohlich_coupling": 0.904, "hole_polaron_binding_meV": 20, "hole_polaron_mass_m_e": 0.84, "mean_longitudinal_polar_phonon_meV": 22}, "structure": {"cell": {"a": 6.496}, "sites": [["Mg", "1a", 0, 0, 0], ["Cd", "3c", 0, 0.5, 0.5], ["Te", "4e", 0.2472, 0.2472, 0.2472]], "relaxed_in": "r²SCAN+rVV10", "starting_structure": "an ordered model of a disordered alloy, made by putting other elements into a structure from the Materials Project or the Crystallography Open Database and relaxing it with the learned potential PET-OMat"}, "ground_state": {"method": "r²SCAN+rVV10", "program": "dft", "energy_above_hull_meV_per_atom": 2, "magnetic_order": "none"}, "notes_on_the_results": {"notes": ["ε∞ is 6.69 and ε₀ is 9.48, and 1/ε∞ − 1/ε₀, as a mean over directions, is 0.0439. The longitudinal polar modes that screen most lie between 20 and 33 meV.", "Electrons, at Γ: the conductivity mass is 0.12, and α uses ⟨√m⟩² = 0.12. Summed over the polar modes, α is 0.39, and with a mean phonon of 22 meV the length √(ħ/2mω) is 37.4 Å. The polaron is bound by 8.6 meV, and its mass is 0.13.", "Holes, at Γ: the conductivity mass is 0.70, and α uses ⟨√m⟩² = 0.66, over 3 bands. Summed over the polar modes, α is 0.90, and with a mean phonon of 22 meV the length √(ħ/2mω) is 16.2 Å. The polaron is bound by 20.0 meV, and its mass is 0.84. By direction and band, the masses run from about 0.11 to 2.9 or more, so one mass stands for them only roughly."]}, "run_times": {"this_property": ["r²SCAN+rVV10 finite-difference Γ-point phonons with their ground state (8 atoms, 54 k-points): 17 s on 16 vCPUs (AMD EPYC).", "r²SCAN DFPT permittivity and Born charges with their ground state (8 atoms, 54 k-points, 54-point k-mesh for the density and further k-points of its own for the field's response): 72 s on 4 vCPUs (AMD EPYC).", "r²SCAN+rVV10 single point with band energies (8 atoms, 32 k-points, bands at 49 k-points): 18 s on 4 vCPUs (AMD EPYC).", "Together these used 11 vCPU-minutes."]}}